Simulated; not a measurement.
{"material": "amorphous Ti₅₄Ni₄₆", "nominal_atomic_percent": {"Ni": 46.0, "Ti": 54.0}, "how_its_cells_were_made": "The learned potential PET-MAD-S 1.6 cooled 6 melts of about 100 atoms (starting temperature 1500 to 1700 K) at 12 to 13 K/ps, with its pressure corrected to DFT's, to 45% of their starting temperature, and then to 300 K in a few ps. VASP, in r²SCAN at one k-point, without spin, then relaxed each glass's atoms and volume at 0 K. So fast a quench leaves more disorder than a real glass has, and the composition may really crystallise or unmix.", "cells": 6, "density": {"method": "The volume that VASP's r²SCAN gave after the learned potential's quench.", "known_error": "Against 31 measured amorphous metals it was 3% high on average, and its root-mean-square error in a change was 9%.", "g_per_cm3": 6.35}, "resistivity": {"method": "Calculated by the Kubo–Greenwood formula, in r²SCAN without spin, by our plane-wave PAW DFT code, at 500 eV on a shifted 3×3×3 mesh. The formula's delta function is broadened to a half-width of 0.1 eV at 1/e of its height. The cells' conductivities are averaged over the axes and then over the cells. The structure is VASP's relaxed one, with no thermal motion, so the temperature enters only by the Fermi function. Spin–orbit coupling, localisation beyond the cell, and a real sample's impurities, voids and surfaces are left out.", "known_error": "It narrowly missed our bar on 93 measured amorphous metals with under 40% of Mn, Fe and Co. It was about 10% low on average, and the root-mean-square error of the logarithm was 26% (32% among films), against 53% for one constant. By a split made afterwards, the 71 that are based on transition metals give 21% against 28%, with 83% of clearly different pairs in the right order, where our bar is 85%. All ten that measure over 300 µΩ cm came out at 0.4 to 0.7 of that. Only one of the 93 held nitrogen, and none was a boride or phosphide of an early transition metal.", "numerical_tests": "In tests on other cells, a 4×4×4 mesh moved seven resistivities by −2 to +7%. In PBEsol, 200 atoms moved three glasses' by about 1%, and raised a better conductor's by 19%. Our own sum on VASP's matrix elements agreed within 3% in three cells, in r²SCAN and PBEsol.", "cautions": ["Some of these results are doubtful; see the notes after them."], "at_300_k_microohm_cm": 209.0, "its_standard_error_over_the_cells": 5.0, "by_cell_microohm_cm": {"1": 219.0, "2": 212.0, "3": 197.0, "4": 192.0, "5": 212.0, "6": 227.0}, "at_other_broadenings_microohm_cm": {"0.05 eV": 213.0, "0.2 eV": 198.0, "0.4 eV": 181.0}, "notes_on_the_results": {"cautions": ["In cells 1 and 3, Bragg reflections are stronger than in most of our glasses, and such partial order can lower the resistivity.", "In cells 4, 5 and 6, the program found no broadening at which the conductivity is level at 300 K.", "The ten checked alloys that were calculated at over 200 µΩ cm came out at 0.5 to 1.4 of their measured values, and mostly too low."]}}, "thermal_conductivity": {"method": "The electrons' part is from the same Kubo–Greenwood sums, in r²SCAN without spin, by our plane-wave PAW DFT code. The vibrations' part is by the harmonic theory of Allen and Feldman, in r²SCAN without spin, by our plane-wave PAW DFT code. That relaxed the atoms of cells 1 and 2 again, and found the force constants by perturbation theory, at 500 eV and Γ with the levels smeared by 0.2 eV. They were interpolated to 4×4×4 wavevectors, and the theory's delta function was given a standard deviation of 0.61 to 0.62 meV. The structure is frozen at every temperature. Anharmonicity and the long free paths of sound waves are left out.", "known_error": "It failed our check on 17 totals from laboratories, with a root-mean-square error of the logarithm of 44%, against 42% for a guess from one resistivity for all. Without one paper's three Fe–Sn films, whose values are indirect, those are 27 and 39%. By a split made afterwards, the seven non-magnetic ones, all bulk glasses of Zr or Pd, give 9 and 15%, but are too few to judge by. The electrons' part has the resistivity's error. In five non-magnetic glasses the vibrations' part was 0.4 to 0.8 of what the measured total leaves after the Wiedemann–Franz law. Only room temperature was compared.", "cautions": ["Some of these results are doubtful; see the notes after them."], "total_at_300_k_w_per_m_k": 4.37, "electrons_part_at_300_k_w_per_m_k": 3.53, "their_lorenz_number_v2_per_k2": 2.46e-08, "vibrations_part_at_300_k_w_per_m_k": 0.84, "total_by_temperature_w_per_m_k": {"100 K": 1.77, "150 K": 2.48, "200 K": 3.13, "250 K": 3.75, "300 K": 4.37, "400 K": 5.62, "500 K": 6.9, "600 K": 8.22}, "notes_on_the_results": {"cautions": ["In cell 2, some interpolated modes away from Γ are imaginary, and are left out."]}}, "thermopower": {"method": "The same Kubo–Greenwood sums, in r²SCAN without spin, by our plane-wave PAW DFT code.", "known_error": "It isn't converged in the mesh or the broadening, and halving or doubling that flipped its sign in about a third of 270 alloys. In three papers' nine glasses, eight of them based on Ca or Ga, its sign was right, and its root-mean-square error was 4 µV/K, against 6 for guessing zero. It didn't follow their changes with composition.", "at_300_k_microvolt_per_k": 1.9, "its_standard_error_over_the_cells": 1.0, "at_other_broadenings_microvolt_per_k": {"0.05 eV": 1.3, "0.2 eV": 1.9}}, "density_of_states": {"method": "Our sums over the same levels, in r²SCAN without spin, by our plane-wave PAW DFT code, each broadened by exp(−x²/s²) with s = 0.15 eV, and counting both spins.", "known_error": "It wasn't checked against measurements. A measured Sommerfeld coefficient is larger than the bare one, by the electrons' coupling to vibrations and spins.", "at_the_fermi_level_per_ev_and_atom": 0.9, "bare_sommerfeld_coefficient_mj_per_k2_and_mole_of_atoms": 2.1, "by_depth_below_the_fermi_level_per_ev_and_atom": {"0.5 eV": 1.0, "1 eV": 0.95, "1.5 eV": 1.37, "2 eV": 1.89, "2.5 eV": 2.07, "3 eV": 2.04, "3.5 eV": 1.61, "4 eV": 0.93, "4.5 eV": 0.36, "5 eV": 0.22, "5.5 eV": 0.15, "6 eV": 0.15, "6.5 eV": 0.1, "7 eV": 0.08, "7.5 eV": 0.06, "8 eV": 0.02}}, "thermodynamics": {"method": "Our harmonic sums over the modes of cells 1 and 2, in r²SCAN without spin, by our plane-wave PAW DFT code, at constant volume and with no part for electrons or spins.", "known_error": "They weren't checked against measurements. They leave out anharmonicity, expansion, the glass transition and the configurational entropy.", "heat_capacity_j_per_g_k": {"100 K": 0.271, "150 K": 0.359, "200 K": 0.402, "250 K": 0.425, "300 K": 0.438, "400 K": 0.452, "500 K": 0.459, "600 K": 0.463}, "vibrational_entropy_at_300_k_j_per_k_and_mole_of_atoms": 31.1, "zero_point_energy_mev_per_atom": 34.5}, "run_times": ["r²SCAN ground state and Kubo–Greenwood sums in our DFT code, 6 runs (100 atoms): 279 to 322 s each on 16 vCPUs (AMD EPYC).", "r²SCAN relaxation, perturbation theory and Allen–Feldman sums in our DFT code, 2 runs (100 atoms): 848 to 934 s each on 16 vCPUs (AMD EPYC)."]}